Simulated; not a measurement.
{"formula": "KLi2As", "space_group": "Pmmn", "property": "infrared spectrum", "method": {"name": "r²SCAN, from the harmonic vibrations at Γ and the Born charges", "program": "dft", "known_error": "In our tests of r²SCAN on 200 measured infrared and Raman lines of 41 crystals, half of the frequencies were within 1.6% and nine in ten within 7%, soft ones worst, but no intensity was compared with a measurement."}, "notes": ["By symmetry, the optical modes are 4Ag + B1g + 3B2g + 4B3g, seen in Raman spectra alone; 3B1u + 3B2u + 2B3u, seen in infrared spectra alone; and Au, seen in neither.", "Only a few kinds of bond are examined in naming a mode's motion, so it may also stretch others.", "The lines are at their harmonic, transverse frequencies. Stability away from Γ wasn't calculated. Intensities are areas, averaged over directions and for a mole of the formula as it's written. A relative one has the largest as 100, and is null where symmetry forbids the line. Brackets give the direction of the field that is absorbed. Only the main shares of the kinetic energy are given.", "The remaining notes are on the crystal's structure and ground state.", "The gap in r²SCAN is typically 20 to 30% too narrow, by our tests."], "caution": "Some of these results are doubtful; see the notes after them.", "values": {"infrared_active_lines": 8, "strongest_line_cm-1": 315, "its_intensity_km_per_mol": 336, "total_intensity_km_per_mol": 858, "highest_polar_longitudinal_frequency_cm-1": 455, "lines": [{"frequency_cm-1": 78, "symmetry": "B2g", "relative_intensity": null, "raman_active": true, "kinetic_energy": "K 100%"}, {"frequency_cm-1": 78, "symmetry": "B3u (∥ a)", "relative_intensity": 10, "raman_active": false, "kinetic_energy": "K 69%, As 27%"}, {"frequency_cm-1": 82, "symmetry": "B2u (∥ b)", "relative_intensity": 12, "raman_active": false, "kinetic_energy": "K 68%, As 29%"}, {"frequency_cm-1": 102, "symmetry": "Ag", "relative_intensity": null, "raman_active": true, "kinetic_energy": "As 66%, K 33%"}, {"frequency_cm-1": 104, "symmetry": "B1u (∥ c)", "relative_intensity": 30, "raman_active": false, "kinetic_energy": "K 62%, As 37%"}, {"frequency_cm-1": 104, "symmetry": "B3g", "relative_intensity": null, "raman_active": true, "kinetic_energy": "K 92%"}, {"frequency_cm-1": 105, "symmetry": "Ag", "relative_intensity": null, "raman_active": true, "kinetic_energy": "K 64%, As 33%"}, {"frequency_cm-1": 126, "symmetry": "B2g", "relative_intensity": null, "raman_active": true, "kinetic_energy": "As 98%"}, {"frequency_cm-1": 147, "symmetry": "B3g", "relative_intensity": null, "raman_active": true, "kinetic_energy": "As 95%"}, {"frequency_cm-1": 209, "symmetry": "B3g", "relative_intensity": null, "raman_active": true, "kinetic_energy": "Li 88%"}, {"frequency_cm-1": 254, "symmetry": "B2u (∥ b)", "relative_intensity": 1, "raman_active": false, "kinetic_energy": "Li 97%"}, {"frequency_cm-1": 270, "symmetry": "Au", "relative_intensity": null, "raman_active": false, "kinetic_energy": "Li 100%", "motion": "stretches Li–As"}, {"frequency_cm-1": 289, "symmetry": "Ag", "relative_intensity": null, "raman_active": true, "kinetic_energy": "Li 97%"}, {"frequency_cm-1": 310, "symmetry": "B1u (∥ c)", "relative_intensity": 5, "raman_active": false, "kinetic_energy": "Li 88%"}, {"frequency_cm-1": 315, "symmetry": "B3u (∥ a)", "relative_intensity": 100, "raman_active": false, "kinetic_energy": "Li 85%", "motion": "stretches Li–As"}, {"frequency_cm-1": 317, "symmetry": "B2u (∥ b)", "relative_intensity": 83, "raman_active": false, "kinetic_energy": "Li 89%", "motion": "stretches Li–As"}, {"frequency_cm-1": 350, "symmetry": "B3g", "relative_intensity": null, "raman_active": true, "kinetic_energy": "Li 100%", "motion": "stretches Li–As"}, {"frequency_cm-1": 426, "symmetry": "Ag", "relative_intensity": null, "raman_active": true, "kinetic_energy": "Li 100%", "motion": "stretches Li–As"}, {"frequency_cm-1": 430, "symmetry": "B1g", "relative_intensity": null, "raman_active": true, "kinetic_energy": "Li 100%", "motion": "stretches Li–As"}, {"frequency_cm-1": 443, "symmetry": "B2g", "relative_intensity": null, "raman_active": true, "kinetic_energy": "Li 98%", "motion": "stretches Li–As"}, {"frequency_cm-1": 449, "symmetry": "B1u (∥ c)", "relative_intensity": 15, "raman_active": false, "kinetic_energy": "Li 99%", "motion": "stretches Li–As"}]}, "structure": {"origin_choice": 2, "cell": {"a": 4.444, "b": 6.676, "c": 6.271}, "sites": [["K", "2a", 0.25, 0.25, 0.0989], ["Li", "4e", 0.25, 0.0546, 0.596], ["As", "2b", 0.25, 0.75, 0.3385]], "relaxed_in": "r²SCAN", "starting_structure": "a calculated one from the Materials Project"}, "ground_state": {"method": "r²SCAN", "program": "dft", "energy_above_hull_meV_per_atom": 0, "magnetic_order": "none"}, "notes_on_the_results": {"notes": ["The second strongest line, at 317 cm⁻¹, is 83% as strong as the strongest, so a small error could make them change places.", "The Born charges, as means over directions and each element's atoms, are 1.09 for K, 0.69 for Li and −2.47 for As. A line's dipole needn't follow from the mean Born charges, since their principal values run from 0.15 to 0.98 for Li."]}, "run_times": {"this_property": ["r²SCAN DFPT Γ-point phonons, permittivity and Born charges with their ground state (8 atoms, 128 k-points, further k-points of its own for the field's response): 3.0 min on 4 vCPUs (Intel Xeon Platinum 8124M)."]}}